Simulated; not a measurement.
{"formula": "MgHfIn2", "space_group": "P4/mmm", "property": "optical response and colour of a metal", "method": {"name": "r²SCAN", "program": "dft", "known_error": "In our tests on 21 metals, its reflectance near 633 nm missed the measured one by 4 percentage points in the median, but by 19 to 28 in copper, TiN and AuAl₂, and in an earlier test by 38 in VN."}, "notes": ["The spectrum is that of independent particles, without local fields or spin–orbit coupling. The free electrons' damping isn't calculated, but taken as 0.1 eV. The transitions between bands are smeared by 0.1 eV, and their lifetimes, which would smooth peaks and dips, are left out.", "A reflectance is a flat surface's at normal incidence, and the colour is that of its mirror reflection in daylight. They and ε are means over polarisations. The film is free-standing and has that mean ε, and the sunlight is AM1.5G. The sphere is far smaller than the wavelength, and a value for a range is a mean over photon energy.", "The lowest plasmon is taken as the first energy at which ε₁ rises through zero with an ε₂ under 2, or under 5 if that zero is sharp. The strongest peak of energy loss can lie far higher. Over 8 eV ε₁ often grazes zero, so the plasmon can be many eV wide, and another zero could have counted. Its energy hasn't been tested against measurement."], "structure": {"cell": {"a": 4.438, "c": 4.291}, "sites": [["Mg", "1a", 0, 0, 0], ["Hf", "1c", 0.5, 0.5, 0], ["In", "2e", 0, 0.5, 0.5]], "relaxed_in": "r²SCAN", "starting_structure": "a calculated one from the Alexandria database"}, "values": {"unscreened_plasma_energy_of_free_electrons_eV": 5.1, "least_unscreened_plasma_energy_over_polarisations_eV": 5.01, "polarisation_of_plasmon_and_onset": "none, as they are those of the mean ε", "lowest_plasmon_eV": 12.82, "interband_onset_eV": null, "reflectance_percent": {"450 nm": 56, "550 nm": 56, "633 nm": 57, "650 nm": 57}, "permittivity_at_633_nm": {"ε1": 3.5, "ε2": 26}, "interband_ε2": {"0.5 eV": 24, "0.75 eV": 19, "1 eV": 16, "1.25 eV": 17, "1.5 eV": 22, "2 eV": 25, "3 eV": 17, "5 eV": 11}, "colour_CIELAB": {"L*": 80, "a*": 1, "b*": 0, "C*": 1}, "sunlight_absorbed_by_an_opaque_piece_percent": 43, "daylight_through_a_10_nm_film_percent": 18, "width_of_hyperbolic_range_eV": 0.0, "absorption_of_a_small_sphere_in_water_um2_per_um3": {"400 to 700 nm": 12, "700 to 1350 nm": 5.4}, "mean_interband_ε2_from_800_to_2500_nm": 19}, "ground_state": {"method": "r²SCAN", "program": "dft", "energy_above_hull_meV_per_atom": 6, "magnetic_order": "none"}, "notes_on_the_results": {"notes": ["The free electrons' plasma energy is 5.10 eV (5.0 across c and 5.3 along c). The mean ε₁ first rises through zero at 1.10 eV, but with an ε₂ of 18 that is too damped to count as a plasmon. The lowest zero that is sharp, or has little loss, is the plasmon at 12.82 eV.", "Up to 8 eV, the mean ε₂ of the transitions between bands has a local peak of 27 at 1.8 eV. It is already over 1 at 0.3 eV, the lowest energy that is looked at, so no onset is given. A clear window, in which it stays under 1 just above the plasmon, is looked for only where the plasmon lies under 5 eV.", "At 633 nm, by axis, ε is 7.0 + 28i across c and −3.5 + 22i along c. Depending on the polarisation, it reflects 56% across c and 58% along c, a contrast of 3 points by the unrounded values.", "Between 0.5 and 5 eV, a small sphere of it in water absorbs with its most prominent peak at 1.06 eV, where its cross-section for each volume is 6.3 μm² per μm³ and ε is 0.13 + 15i for the polarisation that absorbs most. By 5 eV that cross-section has risen further, to 48. The sphere's plasmon needs ε₁ near −3.5 and a small ε₂.", "From 1.70 eV to 2.54 eV, ε₁ is negative for one polarisation and positive for another, and that is the widest of several such stretches. But to count as hyperbolic it has to be larger in size than ε₂ in both, and no such range is 0.05 eV wide. Within that stretch it comes nearest at 2.00 eV, where ε is 6.2 + 28i across c and −3.4 + 21i along c."]}, "run_times": {"this_property": ["r²SCAN single point with independent-particle optics (4 atoms, 686 k-points, 30 empty bands, k·p interpolation between the k-points): 3.1 min on 4 vCPUs (AMD EPYC)."]}}